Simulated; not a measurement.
{"formula": "ZnSiP", "space_group": "C2/m", "property": "refractive index and optical absorption", "method": {"name": "r²SCAN by independent particles, moved to HSE06's gap, without excitons, local fields, phonons or spin–orbit coupling", "program": "dft", "known_error": "In our tests on 54 crystals with direct gaps over 1.2 eV, it missed the refractive index measured below the gap by 3% on average, while Abbe numbers were about a quarter too high, and absorption near the edge was often only half the measured."}, "notes": ["Coordinates of k are in the reciprocal axes of the conventional cell."], "caution": "Some of these results are doubtful; see the notes after them.", "structure": {"cell": {"a": 6.854, "b": 3.959, "c": 8.396, "beta": 92.2}, "sites": [["Zn", "4i", 0.2197, 0, 0.3717], ["Si", "4i", 0.1636, 0, 0.9537], ["P", "4i", 0.1156, 0, 0.6831]], "relaxed_in": "r²SCAN", "starting_structure": "a calculated one from the Alexandria database"}, "values": {"refractive_index_at_long_wavelengths": 3.28, "electronic_permittivity": 10.8, "refractive_index_at_589_nm": 3.7, "refractive_index_at_589_nm_by_polarisation": {"along b": 3.39, "perpendicular to the bc plane": 3.56, "along c": 4.12}, "birefringence_at_long_wavelengths": 0.427, "birefringence_at_589_nm": 0.734, "abbe_number": null, "onset_of_direct_absorption_at_1_per_μm_eV": 1.41, "onset_above_band_gap_eV": 0.8, "onset_of_direct_absorption_at_10_per_μm_eV": 2.8, "direct_absorption_at_589_nm_per_μm": 2.9, "efficiency_of_an_ideal_solar_cell_0.5_μm_thick_by_direct_absorption_percent": 11.4}, "ground_state": {"method": "r²SCAN", "program": "dft", "energy_above_hull_meV_per_atom": 91, "magnetic_order": "none"}, "notes_on_the_results": {"notes": ["Every transition is moved up by 0.39 eV, which makes the least direct gap 0.67 eV, as in HSE06. The band gap in HSE06 is 0.61 eV, and without phonons nothing is absorbed between the two.", "The transition across r²SCAN's least direct gap, at the zone-boundary point k = (0, 0, 0.5), is weak: its Kane energy 2|p|²/m is 0.05 eV, as a mean over polarisations. The first transition at that point whose mean Kane energy is 1 eV or more lies 1.98 eV higher.", "Direct absorption that is under 1 per μm, but can still matter in a thick piece, begins at the least direct gap of 0.67 eV.", "Some polarisation reaches 1 per μm at 1.13 eV, and at 1.87 eV all of them do, a spread of 0.74 eV. The first polarisation lies at 35° from c and the last at 27° from c, 62° apart.", "Up to 8 eV, the mean ε₂, smoothed by 0.1 eV, has a peak of 25 at 4.4 eV.", "Light of 589 nm lies above the direct gap, so the index there is the real part of a complex one, which we haven't tested and which can change fast with the wavelength. The mean index rises by 0.3411 from 656 to 486 nm, for an Abbe number of 7.9, which doesn't count, since the crystal absorbs at or near those wavelengths.", "Sunlight (AM1.5G) offers 61.9 mA/cm² above the band gap of 0.61 eV, of which a film 500 nm thick on a mirror, with no reflection at its front, absorbs 37.8 by direct transitions. With only the radiative loss of a perfect absorber with that gap, a film's efficiency would be 11.4%. That is as uncertain as the absorption near the edge.", "The shift exceeds the gap that it corrects, so the strength of the absorption near the edge is uncertain.", "The onsets share the error of HSE06's gap. In our tests on 27 semiconductors to which it gave under 1 eV, HSE06 missed the measured gap by 0.2 eV on average.", "The remaining notes are on the crystal's structure and ground state.", "In r²SCAN, a gap as narrow as this crystal's is often half the real one, or less."]}, "run_times": {"this_property": ["HSE06 single point with band energies, 2 runs (6 atoms, 144 k-points, bands at 5 k-points): 12 s each on 16 vCPUs (AMD EPYC).", "r²SCAN single point with independent-particle optics (6 atoms, 288 k-points, 144-point k-mesh for the optics, 44 bands, k·p interpolation between the k-points): 22 s on 4 vCPUs (AMD EPYC).", "r²SCAN single point with independent-particle optics (6 atoms, 288 k-points, 1 k-point for the optics, 8 empty bands): 11 s on 4 vCPUs (AMD EPYC).", "Together these used 8.6 vCPU-minutes."]}}